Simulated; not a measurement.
{"formula": "Sr2YTaO6", "space_group": "P2_1/c", "property": "permittivity and refractive index", "units": {}, "notes": ["The starting structure is a measured one from the Crystallography Open Database, with 20 atoms in the primitive cell.", "A method without structure_from relaxed the crystal itself. Its time sums all of its runs on this crystal, with any search of magnetic orders. A method with structure_from starts from that ground state, whose runs its time leaves out, and so does one with relaxed_again_from, which then relaxes the crystal by its own method. Runs on elements and free atoms, which many crystals share, are mostly left out too. Machines differ, so like runs' times can differ severalfold. K-points are counted before symmetry."], "notes_on_several_methods": [{"methods": ["B3LYP", "HSE06", "HSE06+D3", "HSEsol", "PBE0", "r²SCAN0", "r²SCANh"], "note": "The force constants come from a coarser k-mesh than usual, and are corrected by the change that r²SCAN shows between the two."}, {"methods": ["B3LYP", "HSE06", "HSE06+D3", "HSEsol", "PBE0", "r²SCAN0", "r²SCANh"], "note": "Those differ slightly, which adds to the error of any difference between the runs, and can by itself fail a check."}], "caution": "Some of these results are doubtful; see the notes after them.", "calculated": {"the local density approximation": [{"method": "LDA", "program": "our DFT code", "structure_from": "LDA", "calculation": "the dielectric response", "qualified_as": {"refractive index": "of the electrons alone, at long wavelengths", "birefringence": "of the electrons alone, at long wavelengths; in size"}, "values": {"static permittivity": 25.8, "electronic permittivity": 4.44, "refractive index": 2.11, "birefringence": 0.0132}, "details": {"static permittivity": "a mean over directions, with 24 along a, 24.9 across it in the plane of a and b, and 28.4 normal to that of the calculated P2_1/c cell", "electronic permittivity": "a mean over directions, with 4.45 along a, 4.45 across it in the plane of a and b, and 4.41 normal to that of the calculated P2_1/c cell", "refractive index": "a mean over directions, with 2.11 along a, 2.11 across it in the plane of a and b, and 2.1 normal to that of the calculated P2_1/c cell"}, "vCPU_hours": 0.15, "longest_run": "Our DFT code, LDA DFPT Γ-point phonons, permittivity and Born charges with their ground state (20 atoms, 36 k-points, further k-points of its own for the field's response): 34 s on 16 vCPUs (Intel Xeon)"}], "GGAs": [{"method": "BLYP", "program": "our DFT code", "structure_from": "BLYP", "calculation": "the dielectric response", "qualified_as": {"refractive index": "of the electrons alone, at long wavelengths", "birefringence": "of the electrons alone, at long wavelengths; in size"}, "values": {"static permittivity": 32.4, "electronic permittivity": 4.26, "refractive index": 2.06, "birefringence": 0.0109}, "details": {"static permittivity": "a mean over directions, with 29.4 along a, 31.4 across it in the plane of a and b, and 36.3 normal to that of the calculated P2_1/c cell", "electronic permittivity": "a mean over directions, with 4.27 along a, 4.26 across it in the plane of a and b, and 4.23 normal to that of the calculated P2_1/c cell", "refractive index": "a mean over directions, with 2.07 along a, 2.07 across it in the plane of a and b, and 2.06 normal to that of the calculated P2_1/c cell"}, "vCPU_hours": 0.11, "longest_run": "Our DFT code, BLYP DFPT Γ-point phonons, permittivity and Born charges with their ground state (20 atoms, 36 k-points, further k-points of its own for the field's response): 25 s on 16 vCPUs (AMD EPYC)"}, {"method": "PBE", "program": "our DFT code", "structure_from": "PBE", "calculation": "the dielectric response", "qualified_as": {"refractive index": "of the electrons alone, at long wavelengths", "birefringence": "of the electrons alone, at long wavelengths; in size"}, "values": {"static permittivity": 31.2, "electronic permittivity": 4.35, "refractive index": 2.09, "birefringence": 0.0112}, "details": {"static permittivity": "a mean over directions, with 28.7 along a, 30.5 across it in the plane of a and b, and 34.5 normal to that of the calculated P2_1/c cell", "electronic permittivity": "a mean over directions, with 4.36 along a, 4.36 across it in the plane of a and b, and 4.33 normal to that of the calculated P2_1/c cell", "refractive index": "a mean over directions, with 2.09 along a, 2.09 across it in the plane of a and b, and 2.08 normal to that of the calculated P2_1/c cell"}, "vCPU_hours": 0.52, "longest_run": "Our DFT code, PBE DFPT Γ-point phonons, permittivity and Born charges with their ground state (20 atoms, 36 k-points, 144-point k-mesh for the field's response in a reduced basis): 1.9 min on 16 vCPUs (AMD EPYC)"}, {"method": "PBEsol", "program": "our DFT code", "structure_from": "PBEsol", "calculation": "the dielectric response", "qualified_as": {"refractive index": "of the electrons alone, at long wavelengths", "birefringence": "of the electrons alone, at long wavelengths; in size"}, "values": {"static permittivity": 28.1, "electronic permittivity": 4.42, "refractive index": 2.1, "birefringence": 0.0121}, "details": {"static permittivity": "a mean over directions, with 26 along a, 27.3 across it in the plane of a and b, and 31.1 normal to that of the calculated P2_1/c cell", "electronic permittivity": "a mean over directions, with 4.44 along a, 4.43 across it in the plane of a and b, and 4.4 normal to that of the calculated P2_1/c cell", "refractive index": "a mean over directions, with 2.11 along a, 2.11 across it in the plane of a and b, and 2.1 normal to that of the calculated P2_1/c cell"}, "vCPU_hours": 0.11, "longest_run": "Our DFT code, PBEsol DFPT Γ-point phonons, permittivity and Born charges with their ground state (20 atoms, 36 k-points, further k-points of its own for the field's response): 24 s on 16 vCPUs (AMD EPYC)"}, {"method": "revPBE", "program": "our DFT code", "structure_from": "revPBE", "calculation": "the dielectric response", "qualified_as": {"refractive index": "of the electrons alone, at long wavelengths", "birefringence": "of the electrons alone, at long wavelengths; in size"}, "values": {"static permittivity": 34.9, "electronic permittivity": 4.32, "refractive index": 2.08, "birefringence": 0.0104}, "details": {"static permittivity": "a mean over directions, with 31.8 along a, 34.1 across it in the plane of a and b, and 38.8 normal to that of the calculated P2_1/c cell", "electronic permittivity": "a mean over directions, with 4.33 along a, 4.33 across it in the plane of a and b, and 4.29 normal to that of the calculated P2_1/c cell", "refractive index": "a mean over directions, with 2.08 along a, 2.08 across it in the plane of a and b, and 2.07 normal to that of the calculated P2_1/c cell"}, "vCPU_hours": 0.2, "longest_run": "Our DFT code, revPBE DFPT Γ-point phonons, permittivity and Born charges with their ground state (20 atoms, 36 k-points, further k-points of its own for the field's response): 45 s on 16 vCPUs (AMD EPYC)"}, {"method": "RPBE", "program": "our DFT code", "structure_from": "RPBE", "calculation": "the dielectric response", "qualified_as": {"refractive index": "of the electrons alone, at long wavelengths", "birefringence": "of the electrons alone, at long wavelengths; in size"}, "values": {"static permittivity": 36.3, "electronic permittivity": 4.31, "refractive index": 2.08, "birefringence": 0.0102}, "details": {"static permittivity": "a mean over directions, with 32.9 along a, 35.7 across it in the plane of a and b, and 40.4 normal to that of the calculated P2_1/c cell", "electronic permittivity": "a mean over directions, with 4.32 along a, 4.31 across it in the plane of a and b, and 4.28 normal to that of the calculated P2_1/c cell", "refractive index": "a mean over directions, with 2.08 along a, 2.08 across it in the plane of a and b, and 2.07 normal to that of the calculated P2_1/c cell"}, "vCPU_hours": 0.14, "longest_run": "Our DFT code, RPBE DFPT Γ-point phonons, permittivity and Born charges with their ground state (20 atoms, 36 k-points, further k-points of its own for the field's response): 31 s on 16 vCPUs (AMD EPYC)"}], "GGAs with dispersion forces": [{"method": "PBE+D3", "program": "our DFT code", "structure_from": "PBE+D3", "calculation": "the dielectric response", "qualified_as": {"refractive index": "of the electrons alone, at long wavelengths", "birefringence": "of the electrons alone, at long wavelengths; in size"}, "values": {"static permittivity": 28.2, "electronic permittivity": 4.36, "refractive index": 2.09, "birefringence": 0.012}, "details": {"static permittivity": "a mean over directions, with 26 along a, 27.7 across it in the plane of a and b, and 30.8 normal to that of the calculated P2_1/c cell", "electronic permittivity": "a mean over directions, with 4.37 along a, 4.36 across it in the plane of a and b, and 4.33 normal to that of the calculated P2_1/c cell", "refractive index": "a mean over directions, with 2.09 along a, 2.09 across it in the plane of a and b, and 2.08 normal to that of the calculated P2_1/c cell"}, "vCPU_hours": 0.49, "longest_run": "Our DFT code, PBE+D3 DFPT Γ-point phonons, permittivity and Born charges with their ground state (20 atoms, 36 k-points, 144-point k-mesh for the field's response in a reduced basis): 1.9 min on 16 vCPUs (AMD EPYC)"}, {"method": "revPBE+D3", "program": "our DFT code", "structure_from": "revPBE+D3", "calculation": "the dielectric response", "qualified_as": {"refractive index": "of the electrons alone, at long wavelengths", "birefringence": "of the electrons alone, at long wavelengths; in size"}, "values": {"static permittivity": 28.4, "electronic permittivity": 4.33, "refractive index": 2.08, "birefringence": 0.0119}, "details": {"static permittivity": "a mean over directions, with 26.2 along a, 28.1 across it in the plane of a and b, and 30.8 normal to that of the calculated P2_1/c cell", "electronic permittivity": "a mean over directions, with 4.34 along a, 4.33 across it in the plane of a and b, and 4.3 normal to that of the calculated P2_1/c cell", "refractive index": "a mean over directions, with 2.08 along a, 2.08 across it in the plane of a and b, and 2.07 normal to that of the calculated P2_1/c cell"}, "vCPU_hours": 0.18, "longest_run": "Our DFT code, revPBE+D3 DFPT Γ-point phonons, permittivity and Born charges with their ground state (20 atoms, 36 k-points, further k-points of its own for the field's response): 41 s on 16 vCPUs (AMD EPYC)"}], "meta-GGAs": [{"method": "r²SCAN", "program": "our DFT code", "structure_from": "r²SCAN", "calculation": "the dielectric response", "qualified_as": {"refractive index": "of the electrons alone, at long wavelengths", "birefringence": "of the electrons alone, at long wavelengths; in size"}, "values": {"static permittivity": 26.3, "electronic permittivity": 4.04, "refractive index": 2.01, "birefringence": 0.00999}, "details": {"static permittivity": "a mean over directions, with 24.4 along a, 26.1 across it in the plane of a and b, and 28.6 normal to that of the calculated P2_1/c cell", "electronic permittivity": "a mean over directions, with 4.05 along a, 4.04 across it in the plane of a and b, and 4.02 normal to that of the calculated P2_1/c cell", "refractive index": "a mean over directions, with 2.01 along a, 2.01 across it in the plane of a and b, and 2 normal to that of the calculated P2_1/c cell"}, "vCPU_hours": 0.15, "longest_run": "Our DFT code, r²SCAN DFPT Γ-point phonons, permittivity and Born charges with their ground state (20 atoms, 36 k-points, further k-points of its own for the field's response): 33 s on 16 vCPUs (AMD EPYC)"}, {"method": "r²SCAN", "program": "VASP 6.6.1", "structure_from": "r²SCAN", "calculation": "the dielectric response", "qualified_as": {"refractive index": "of the electrons alone, at long wavelengths", "birefringence": "of the electrons alone, at long wavelengths; in size"}, "notes": ["VASP calculated the response to a field from finite fields, and the vibrations at Γ from displacements in r²SCAN, for the crystal as our DFT code relaxed it."], "values": {"static permittivity": 25.7, "electronic permittivity": 4.03, "refractive index": 2.01, "birefringence": 0.0102}, "details": {"static permittivity": "a mean over directions, with 23.8 along a, 25.5 across it in the plane of a and b, and 27.9 normal to that of the calculated P2_1/c cell", "electronic permittivity": "a mean over directions, with 4.04 along a, 4.03 across it in the plane of a and b, and 4.01 normal to that of the calculated P2_1/c cell", "refractive index": "a mean over directions, with 2.01 along a, 2.01 across it in the plane of a and b, and 2 normal to that of the calculated P2_1/c cell"}}, {"method": "r²SCAN", "program": "our DFT code", "structure_from": "r²SCAN+rVV10", "calculation": "the dielectric response", "qualified_as": {"refractive index": "of the electrons alone, at long wavelengths", "birefringence": "of the electrons alone, at long wavelengths; in size"}, "values": {"electronic permittivity": 4.04, "refractive index": 2.01, "birefringence": 0.0103}, "details": {"electronic permittivity": "a mean over directions, with 4.06 along a, 4.04 across it in the plane of a and b, and 4.02 normal to that of the calculated P2_1/c cell"}, "vCPU_hours": 0.48, "longest_run": "Our DFT code, r²SCAN+rVV10 finite-difference Γ-point phonons with their ground state (20 atoms, 36 k-points): 97 s on 16 vCPUs (AMD EPYC)", "time_is_shared_with": ["r²SCAN+rVV10"]}, {"method": "r²SCAN", "program": "our DFT code", "structure_from": "r²SCAN+D4", "calculation": "the dielectric response", "qualified_as": {"refractive index": "of the electrons alone, at long wavelengths", "birefringence": "of the electrons alone, at long wavelengths; in size"}, "values": {"electronic permittivity": 4.04, "refractive index": 2.01, "birefringence": 0.0103}, "details": {"electronic permittivity": "a mean over directions, with 4.06 along a, 4.04 across it in the plane of a and b, and 4.02 normal to that of the calculated P2_1/c cell", "refractive index": "a mean over directions, with 2.01 along a, 2.01 across it in the plane of a and b, and 2 normal to that of the calculated P2_1/c cell"}, "vCPU_hours": 0.61, "longest_run": "Our DFT code, r²SCAN+D4 finite-difference Γ-point phonons with their ground state (20 atoms, 36 k-points): 2.1 min on 16 vCPUs (Intel Xeon)", "time_is_shared_with": ["r²SCAN+D4"]}, {"method": "r²SCAN+D3", "program": "our DFT code", "structure_from": "r²SCAN+D3", "calculation": "the dielectric response", "qualified_as": {"refractive index": "of the electrons alone, at long wavelengths", "birefringence": "of the electrons alone, at long wavelengths; in size"}, "values": {"static permittivity": 25.3, "electronic permittivity": 4.04, "refractive index": 2.01, "birefringence": 0.0103}, "details": {"static permittivity": "a mean over directions, with 23.5 along a, 25.1 across it in the plane of a and b, and 27.4 normal to that of the calculated P2_1/c cell", "electronic permittivity": "a mean over directions, with 4.06 along a, 4.04 across it in the plane of a and b, and 4.02 normal to that of the calculated P2_1/c cell"}, "vCPU_hours": 0.29, "longest_run": "Our DFT code, r²SCAN+D3 DFPT Γ-point phonons, permittivity and Born charges with their ground state (20 atoms, 36 k-points, further k-points of its own for the field's response): 65 s on 16 vCPUs (AMD EPYC)"}, {"method": "r²SCAN+D4", "program": "our DFT code", "structure_from": "r²SCAN+D4", "calculation": "the dielectric response", "values": {"static permittivity": 25.8}, "details": {"static permittivity": "a mean over directions, with 23.9 along a, 25.5 across it in the plane of a and b, and 28.1 normal to that of the calculated P2_1/c cell"}, "vCPU_hours": 0.61, "longest_run": "Our DFT code, r²SCAN+D4 finite-difference Γ-point phonons with their ground state (20 atoms, 36 k-points): 2.1 min on 16 vCPUs (Intel Xeon)", "time_is_shared_with": ["r²SCAN"]}, {"method": "r²SCAN+rVV10", "program": "our DFT code", "structure_from": "r²SCAN+rVV10", "calculation": "the dielectric response", "values": {"static permittivity": 25.1}, "details": {"static permittivity": "a mean over directions, with 23.3 along a, 24.9 across it in the plane of a and b, and 27.1 normal to that of the calculated P2_1/c cell"}, "vCPU_hours": 0.48, "longest_run": "Our DFT code, r²SCAN+rVV10 finite-difference Γ-point phonons with their ground state (20 atoms, 36 k-points): 97 s on 16 vCPUs (AMD EPYC)", "time_is_shared_with": ["r²SCAN"]}], "hybrid functionals": [{"method": "B3LYP", "program": "our DFT code", "structure_from": "B3LYP", "calculation": "the dielectric response", "qualified_as": {"refractive index": "of the electrons alone, at long wavelengths", "birefringence": "of the electrons alone, at long wavelengths; in size"}, "caution": "Some of these results are doubtful; see the notes after them.", "values": {"static permittivity": 28.0, "electronic permittivity": 3.82, "refractive index": 1.96, "birefringence": 0.00901}, "details": {"static permittivity": "a mean over directions, with 25.5 along a, 27.1 across it in the plane of a and b, and 31.2 normal to that of the calculated P2_1/c cell", "electronic permittivity": "a mean over directions, with 3.84 along a, 3.83 across it in the plane of a and b, and 3.81 normal to that of the calculated P2_1/c cell", "refractive index": "a mean over directions, with 1.96 along a, 1.96 across it in the plane of a and b, and 1.95 normal to that of the calculated P2_1/c cell"}, "vCPU_hours": 8.5, "longest_run": "Our DFT code, B3LYP DFPT Γ-point phonons with their ground state (20 atoms, 18 k-points): 27 min on 16 vCPUs (Intel Xeon)"}, {"method": "HSE06", "program": "our DFT code", "structure_from": "HSE06", "calculation": "the dielectric response", "qualified_as": {"refractive index": "of the electrons alone, at long wavelengths", "birefringence": "of the electrons alone, at long wavelengths; in size"}, "caution": "Some of these results are doubtful; see the notes after them.", "values": {"static permittivity": 26.9, "electronic permittivity": 3.84, "refractive index": 1.96, "birefringence": 0.00898}, "details": {"static permittivity": "a mean over directions, with 24.7 along a, 26.3 across it in the plane of a and b, and 29.8 normal to that of the calculated P2_1/c cell", "electronic permittivity": "a mean over directions, with 3.85 along a, 3.84 across it in the plane of a and b, and 3.82 normal to that of the calculated P2_1/c cell", "refractive index": "a mean over directions, with 1.96 along a, 1.96 across it in the plane of a and b, and 1.95 normal to that of the calculated P2_1/c cell"}, "vCPU_hours": 4.9, "longest_run": "Our DFT code, HSE06 DFPT Γ-point phonons with their ground state (20 atoms, 18 k-points): 11 min on 16 vCPUs (AMD EPYC)"}, {"method": "HSE06+D3", "program": "our DFT code", "structure_from": "HSE06+D3", "calculation": "the dielectric response", "qualified_as": {"refractive index": "of the electrons alone, at long wavelengths", "birefringence": "of the electrons alone, at long wavelengths; in size"}, "caution": "Some of these results are doubtful; see the notes after them.", "values": {"static permittivity": 23.8, "electronic permittivity": 3.85, "refractive index": 1.96, "birefringence": 0.00981}, "details": {"static permittivity": "a mean over directions, with 22 along a, 23.4 across it in the plane of a and b, and 26 normal to that of the calculated P2_1/c cell", "electronic permittivity": "a mean over directions, with 3.87 along a, 3.85 across it in the plane of a and b, and 3.83 normal to that of the calculated P2_1/c cell", "refractive index": "a mean over directions, with 1.97 along a, 1.96 across it in the plane of a and b, and 1.96 normal to that of the calculated P2_1/c cell"}, "vCPU_hours": 4.1, "longest_run": "Our DFT code, HSE06+D3 DFPT Γ-point phonons with their ground state (20 atoms, 18 k-points): 7.2 min on 16 vCPUs (AMD EPYC)"}, {"method": "HSEsol", "program": "our DFT code", "structure_from": "HSEsol", "calculation": "the dielectric response", "qualified_as": {"refractive index": "of the electrons alone, at long wavelengths", "birefringence": "of the electrons alone, at long wavelengths; in size"}, "caution": "Some of these results are doubtful; see the notes after them.", "values": {"static permittivity": 24.9, "electronic permittivity": 3.88, "refractive index": 1.97, "birefringence": 0.00955}, "details": {"static permittivity": "a mean over directions, with 23 along a, 24.2 across it in the plane of a and b, and 27.6 normal to that of the calculated P2_1/c cell", "electronic permittivity": "a mean over directions, with 3.89 along a, 3.89 across it in the plane of a and b, and 3.86 normal to that of the calculated P2_1/c cell"}, "vCPU_hours": 8.3, "longest_run": "Our DFT code, HSEsol DFPT Γ-point phonons with their ground state (20 atoms, 18 k-points): 24 min on 16 vCPUs (AMD EPYC)"}, {"method": "PBE0", "program": "our DFT code", "structure_from": "PBE0", "calculation": "the dielectric response", "qualified_as": {"refractive index": "of the electrons alone, at long wavelengths", "birefringence": "of the electrons alone, at long wavelengths; in size"}, "caution": "Some of these results are doubtful; see the notes after them.", "values": {"static permittivity": 26.6, "electronic permittivity": 3.82, "refractive index": 1.96, "birefringence": 0.00889}, "details": {"static permittivity": "a mean over directions, with 24.4 along a, 25.9 across it in the plane of a and b, and 29.4 normal to that of the calculated P2_1/c cell", "electronic permittivity": "a mean over directions, with 3.84 along a, 3.83 across it in the plane of a and b, and 3.81 normal to that of the calculated P2_1/c cell", "refractive index": "a mean over directions, with 1.96 along a, 1.96 across it in the plane of a and b, and 1.95 normal to that of the calculated P2_1/c cell"}, "vCPU_hours": 17, "longest_run": "Our DFT code, PBE0 DFPT Γ-point phonons with their ground state (20 atoms, 18 k-points): 58 min on 16 vCPUs (Intel Xeon)"}, {"method": "r²SCAN0", "program": "our DFT code", "structure_from": "r²SCAN0", "calculation": "the dielectric response", "qualified_as": {"refractive index": "of the electrons alone, at long wavelengths", "birefringence": "of the electrons alone, at long wavelengths; in size"}, "caution": "Some of these results are doubtful; see the notes after them.", "values": {"static permittivity": 24.0, "electronic permittivity": 3.68, "refractive index": 1.92, "birefringence": 0.00824}, "details": {"static permittivity": "a mean over directions, with 22.2 along a, 23.7 across it in the plane of a and b, and 26.3 normal to that of the calculated P2_1/c cell", "electronic permittivity": "a mean over directions, with 3.69 along a, 3.68 across it in the plane of a and b, and 3.67 normal to that of the calculated P2_1/c cell", "refractive index": "a mean over directions, with 1.92 along a, 1.92 across it in the plane of a and b, and 1.91 normal to that of the calculated P2_1/c cell"}, "vCPU_hours": 13, "longest_run": "Our DFT code, r²SCAN0 DFPT Γ-point phonons with their ground state (20 atoms, 18 k-points): 46 min on 16 vCPUs (Intel Xeon)"}, {"method": "r²SCANh", "program": "our DFT code", "structure_from": "r²SCANh", "calculation": "the dielectric response", "qualified_as": {"refractive index": "of the electrons alone, at long wavelengths", "birefringence": "of the electrons alone, at long wavelengths; in size"}, "caution": "Some of these results are doubtful; see the notes after them.", "values": {"static permittivity": 25.4, "electronic permittivity": 3.87, "refractive index": 1.97, "birefringence": 0.00928}, "details": {"static permittivity": "a mean over directions, with 23.5 along a, 25.1 across it in the plane of a and b, and 27.7 normal to that of the calculated P2_1/c cell", "electronic permittivity": "a mean over directions, with 3.88 along a, 3.87 across it in the plane of a and b, and 3.85 normal to that of the calculated P2_1/c cell", "refractive index": "a mean over directions, with 1.97 along a, 1.97 across it in the plane of a and b, and 1.96 normal to that of the calculated P2_1/c cell"}, "vCPU_hours": 6.8, "longest_run": "Our DFT code, r²SCANh DFPT Γ-point phonons with their ground state (20 atoms, 18 k-points): 21 min on 16 vCPUs (AMD EPYC)"}]}, "notes_on_the_results": {"notes_on_several_methods": [{"methods": ["B3LYP", "HSE06", "HSE06+D3", "HSEsol", "PBE0", "r²SCAN0", "r²SCANh"], "note": "The field's k-mesh was a little too coarse. So the response is corrected by two thirds of the change that r²SCAN shows from that mesh to a converged one, since HSE06's electronic permittivity changed by about that share in our tests."}]}}